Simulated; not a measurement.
{"formula": "NiRh3", "space_group": "I4/mmm", "property": "orbital make-up of the electronic states", "method": {"name": "r²SCAN, with Löwdin's projections of the states", "program": "our DFT code", "known_error": "In our tests on 61 crystals, our DFT code and VASP agreed within 0.05 eV on a centre and 1 point on a share nine times in ten, but another choice of orbitals often changes a share by 10 to 60% of itself, and typically moves a centre by 0.1 eV, or by 0.3 for an early metal's d and 0.7 for a metal's p."}, "notes": ["Our DFT code projects the states on free atoms' orbitals, made orthogonal by Löwdin's method, and our own script averages over energy, so counts and shares are approximate.", "A shell's centre is the mean energy of the middle 80% of its filled states, over all its element's atoms, and its marks are the means around their 10% and 90% points. Its count includes its share of the bonds, so a formally empty shell has one too.", "Energies are from the Fermi level, and states are counted down to −12 eV. A shell may have gaps between its marks, so its centre is a mean and needn't be a level. Weight in a distant band can pull a mark far out, and the centre too.", "Densities of states are of both spins, and are converged to about 5%, except beside narrow peaks and in dips. Those at the Fermi level are averaged over about 0.1 eV, so beside a steep edge they take in its tail.", "The rest of the states lies in shells that aren't named, such as most elements' outer s, or in no orbital, as between the atoms. Most metals' empty p shells aren't projected on, so their neighbours' counts and shares take in part of that weight.", "The remaining notes are on the crystal's structure and ground state.", "r²SCAN can give a metal moments that are too large, or that the real one lacks, and can choose the wrong order."], "structure": {"cell": {"a": 3.737, "c": 7.485}, "sites": [["Ni", "2a", 0, 0, 0], ["Rh", "2b", 0, 0, 0.5], ["Rh", "4d", 0, 0.5, 0.25]], "relaxed_in": "r²SCAN", "starting_structure": "a calculated one from the Open Quantum Materials Database"}, "values": {"filled_shells": {"Ni 3d": {"electrons_per_atom": 8.7, "centre_eV": -2.16, "lower_mark_eV": -4.3, "upper_mark_eV": -0.6}, "Rh 4d": {"electrons_per_atom": 8.2, "centre_eV": -3.09, "lower_mark_eV": -5.4, "upper_mark_eV": -0.7}}, "states_at_the_fermi_level_per_eV_per_atom": 1.05, "mean_states_per_eV_per_atom_in_ranges_from_the_fermi_level": {"−1.5 to 0 eV": 1.52, "−0.3 to 0 eV": 1.15, "0 to 0.3 eV": 1.17, "0 to 1.5 eV": 0.94}, "shares_at_the_fermi_level_percent": {"Rh 4d": 67, "Ni 3d": 28, "the rest": 5}, "states_at_the_fermi_level_per_eV_per_atom_of_its_element": {"Ni 3d": 1.17, "Rh 4d": 0.94}}, "ground_state": {"method": "r²SCAN", "program": "our DFT code", "energy_above_hull_meV_per_atom": 16, "magnetic_order": "ferromagnetic"}, "notes_on_the_results": {"notes": ["Within 1.5 eV of the Fermi level the density of states, per eV and atom and averaged over about 0.1 eV, is highest (1.84) at −1.10 eV. Within 1.5 eV of the Fermi level it is lowest (0.29) at the upper end of that range."]}, "run_times": {"this_property": ["Our DFT code, r²SCAN single point with density of states (4 atoms, 11×11×11 k-mesh, 20×20×20 k-mesh for the density of states, spin-polarised): 19 s on 16 vCPUs (AMD EPYC)."]}}